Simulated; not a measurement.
{"series": "Wet etching by HF, with 6 further water molecules: Si–OSiH₃, with OH or OSiH₃ on the centre", "what_changes": "the number of OSiH₃ groups on the centre", "about": "These values are gathered from the members' own records, and the series may have further members that aren't given here. A pair of members is compared in the methods that have both. The methods disagree on it if two put it in opposite orders, each by more than any stated margin, and it's otherwise too close to tell if one is within that margin. Signs are counted likewise. A percentage is null where the mean size is within the margin. Agreement between methods doesn't show that they're right.", "quantities": [{"quantity": "the free-energy barrier at 25 °C, in kJ/mol, as the largest rise from the separate reactants, their complex or an intermediate", "methods_and_checks": ["Each cluster is a free molecule, whose name gives the bond that breaks after a dash, or as atoms 1 and 2 of its SMILES, and one step's rate isn't a film's etch rate. The functionals' values are def2-TZVPD single points by PySCF 2.15.1, in SMD water unless another continuum is named, on B3LYP-D4's structures, which a learned potential proposed, and with B3LYP-D4's vibrations. Any CCSD(T) is Psi4 1.11's DLPNO, with MP2's correction to the basis limit and ωB97M-V's solvation. The separate reactants are the cluster alone, and the etchant with its waters, each at 1 mol/L but for water, which is pure. Every method's barrier is along the path whose top is the lowest found by ωB97M-V, though it may start from a minimum beside that path, and every method's highest free energy is on that same path, which needn't be the lowest by the other methods. These calculations missed their check against measurements. ωB97M-V's barriers are 13 kJ/mol (17%) off on average for molecules in water, and order 49 of 53 clearly different pairs rightly, but its differences are about as far off as the measured ones are large. Against films' etch rates it's 27 kJ/mol (30%) off for Si, Ge and their compounds, and 44 (54%) too low for metals' oxides. It orders only 24 of 35 clear pairs of films rightly, and wrongly makes nitride faster than silica in dilute HF, and Ge slower than Si in H₂O₂."], "members": [{"member": "Si(OH)₃–OSiH₃", "note": "Associative.", "ωB97M-V": 56.1, "PBE0-D3(BJ)": 59.6, "r²SCAN-D4": 47.7, "LC-ωPBE-D3(BJ)": 63.4, "ωB97M-V in C-PCM": 67.7}, {"member": "Si(OSiH₃)(OH)₂–OSiH₃", "note": "Associative.", "ωB97M-V": 59.3, "PBE0-D3(BJ)": 61.7, "r²SCAN-D4": 52.1, "LC-ωPBE-D3(BJ)": 65.1, "ωB97M-V in C-PCM": 68.1}], "agreement": {"margin": 4.0, "all methods": {"on_each_member's_sign": {"agree": 2, "disagree": 0}, "on_each_pair's_order": {"agree": 0, "disagree": 0, "too_close_to_tell": 1}}, "PBE0-D3(BJ) against ωB97M-V": {"on_each_member's_sign": {"agree": 2, "disagree": 0}, "on_each_pair's_order": {"agree": 0, "disagree": 0, "too_close_to_tell": 1}, "mean_difference": 2.95, "mean_absolute_difference_as_percent_of_the_mean_size": 5.1, "mean_absolute_difference_in_changes_between_members_as_percent_of_their_mean_size": null}, "r²SCAN-D4 against ωB97M-V": {"on_each_member's_sign": {"agree": 2, "disagree": 0}, "on_each_pair's_order": {"agree": 0, "disagree": 0, "too_close_to_tell": 1}, "mean_difference": -7.8, "mean_absolute_difference_as_percent_of_the_mean_size": 13.5, "mean_absolute_difference_in_changes_between_members_as_percent_of_their_mean_size": null}, "LC-ωPBE-D3(BJ) against ωB97M-V": {"on_each_member's_sign": {"agree": 2, "disagree": 0}, "on_each_pair's_order": {"agree": 0, "disagree": 0, "too_close_to_tell": 1}, "mean_difference": 6.55, "mean_absolute_difference_as_percent_of_the_mean_size": 11.4, "mean_absolute_difference_in_changes_between_members_as_percent_of_their_mean_size": null}, "ωB97M-V in C-PCM against ωB97M-V": {"on_each_member's_sign": {"agree": 2, "disagree": 0}, "on_each_pair's_order": {"agree": 0, "disagree": 0, "too_close_to_tell": 1}, "mean_difference": 10.2, "mean_absolute_difference_as_percent_of_the_mean_size": 17.7, "mean_absolute_difference_in_changes_between_members_as_percent_of_their_mean_size": null}}}, {"quantity": "the path's highest free energy above the separate reactants at 25 °C, in kJ/mol", "methods_and_checks": ["Each cluster is a free molecule, whose name gives the bond that breaks after a dash, or as atoms 1 and 2 of its SMILES, and one step's rate isn't a film's etch rate. The functionals' values are def2-TZVPD single points by PySCF 2.15.1, in SMD water unless another continuum is named, on B3LYP-D4's structures, which a learned potential proposed, and with B3LYP-D4's vibrations. Any CCSD(T) is Psi4 1.11's DLPNO, with MP2's correction to the basis limit and ωB97M-V's solvation. The separate reactants are the cluster alone, and the etchant with its waters, each at 1 mol/L but for water, which is pure. Every method's barrier is along the path whose top is the lowest found by ωB97M-V, though it may start from a minimum beside that path, and every method's highest free energy is on that same path, which needn't be the lowest by the other methods. These calculations missed their check against measurements. ωB97M-V's barriers are 13 kJ/mol (17%) off on average for molecules in water, and order 49 of 53 clearly different pairs rightly, but its differences are about as far off as the measured ones are large. Against films' etch rates it's 27 kJ/mol (30%) off for Si, Ge and their compounds, and 44 (54%) too low for metals' oxides. It orders only 24 of 35 clear pairs of films rightly, and wrongly makes nitride faster than silica in dilute HF, and Ge slower than Si in H₂O₂."], "members": [{"member": "Si(OH)₃–OSiH₃", "ωB97M-V": 56.1, "PBE0-D3(BJ)": 59.6, "r²SCAN-D4": 47.7, "LC-ωPBE-D3(BJ)": 63.4, "ωB97M-V in C-PCM": 67.7}, {"member": "Si(OSiH₃)(OH)₂–OSiH₃", "ωB97M-V": 59.3, "PBE0-D3(BJ)": 61.7, "r²SCAN-D4": 52.1, "LC-ωPBE-D3(BJ)": 65.1, "ωB97M-V in C-PCM": 68.1}], "agreement": {"margin": 4.0, "all methods": {"on_each_member's_sign": {"agree": 2, "disagree": 0}, "on_each_pair's_order": {"agree": 0, "disagree": 0, "too_close_to_tell": 1}}, "PBE0-D3(BJ) against ωB97M-V": {"on_each_member's_sign": {"agree": 2, "disagree": 0}, "on_each_pair's_order": {"agree": 0, "disagree": 0, "too_close_to_tell": 1}, "mean_difference": 2.95, "mean_absolute_difference_as_percent_of_the_mean_size": 5.1, "mean_absolute_difference_in_changes_between_members_as_percent_of_their_mean_size": null}, "r²SCAN-D4 against ωB97M-V": {"on_each_member's_sign": {"agree": 2, "disagree": 0}, "on_each_pair's_order": {"agree": 0, "disagree": 0, "too_close_to_tell": 1}, "mean_difference": -7.8, "mean_absolute_difference_as_percent_of_the_mean_size": 13.5, "mean_absolute_difference_in_changes_between_members_as_percent_of_their_mean_size": null}, "LC-ωPBE-D3(BJ) against ωB97M-V": {"on_each_member's_sign": {"agree": 2, "disagree": 0}, "on_each_pair's_order": {"agree": 0, "disagree": 0, "too_close_to_tell": 1}, "mean_difference": 6.55, "mean_absolute_difference_as_percent_of_the_mean_size": 11.4, "mean_absolute_difference_in_changes_between_members_as_percent_of_their_mean_size": null}, "ωB97M-V in C-PCM against ωB97M-V": {"on_each_member's_sign": {"agree": 2, "disagree": 0}, "on_each_pair's_order": {"agree": 0, "disagree": 0, "too_close_to_tell": 1}, "mean_difference": 10.2, "mean_absolute_difference_as_percent_of_the_mean_size": 17.7, "mean_absolute_difference_in_changes_between_members_as_percent_of_their_mean_size": null}}}, {"quantity": "the free energy of the whole reaction with the neutral reagent, between separate molecules with no explicit water at 25 °C, in kJ/mol", "methods_and_checks": ["Each cluster is a free molecule, whose name gives the bond that breaks after a dash, or as atoms 1 and 2 of its SMILES, and one step's rate isn't a film's etch rate. The functionals' values are def2-TZVPD single points by PySCF 2.15.1, in SMD water unless another continuum is named, on B3LYP-D4's structures, which a learned potential proposed, and with B3LYP-D4's vibrations. Any CCSD(T) is Psi4 1.11's DLPNO, with MP2's correction to the basis limit and ωB97M-V's solvation. The separate reactants are the cluster alone, and the etchant with its waters, each at 1 mol/L but for water, which is pure.", "Against eight measured equilibria, ωB97M-V's net reactions are 28 kJ/mol (109%) too favourable for the four in which HF replaces a borate's OH, and 6 (47%) off on average for the rest.", "Against the NBS tables (Wagman et al., J. Phys. Chem. Ref. Data 11, Suppl. 2, 1982), ωB97M-V in SMD hydrates a lone HF 14 kJ/mol (43%) too weakly, and a water 4 kJ/mol (16%) too strongly, which by itself makes the side with HF too high."], "members": [{"member": "Si(OH)₃–OSiH₃", "ωB97M-V": -29.5, "PBE0-D3(BJ)": -27.8, "r²SCAN-D4": -32.4, "LC-ωPBE-D3(BJ)": -26.5, "CCSD(T)": -28.0, "ωB97M-V in C-PCM": -26.4}, {"member": "Si(OSiH₃)(OH)₂–OSiH₃", "ωB97M-V": -26.8, "PBE0-D3(BJ)": -24.6, "r²SCAN-D4": -29.7, "LC-ωPBE-D3(BJ)": -23.0, "CCSD(T)": -25.6, "ωB97M-V in C-PCM": -24.1}], "agreement": {"margin": 4.0, "all methods": {"on_each_member's_sign": {"agree": 2, "disagree": 0}, "on_each_pair's_order": {"agree": 0, "disagree": 0, "too_close_to_tell": 1}}, "PBE0-D3(BJ) against ωB97M-V": {"on_each_member's_sign": {"agree": 2, "disagree": 0}, "on_each_pair's_order": {"agree": 0, "disagree": 0, "too_close_to_tell": 1}, "mean_difference": 1.95, "mean_absolute_difference_as_percent_of_the_mean_size": 6.9, "mean_absolute_difference_in_changes_between_members_as_percent_of_their_mean_size": null}, "r²SCAN-D4 against ωB97M-V": {"on_each_member's_sign": {"agree": 2, "disagree": 0}, "on_each_pair's_order": {"agree": 0, "disagree": 0, "too_close_to_tell": 1}, "mean_difference": -2.9, "mean_absolute_difference_as_percent_of_the_mean_size": 10.3, "mean_absolute_difference_in_changes_between_members_as_percent_of_their_mean_size": null}, "LC-ωPBE-D3(BJ) against ωB97M-V": {"on_each_member's_sign": {"agree": 2, "disagree": 0}, "on_each_pair's_order": {"agree": 0, "disagree": 0, "too_close_to_tell": 1}, "mean_difference": 3.4, "mean_absolute_difference_as_percent_of_the_mean_size": 12.1, "mean_absolute_difference_in_changes_between_members_as_percent_of_their_mean_size": null}, "CCSD(T) against ωB97M-V": {"on_each_member's_sign": {"agree": 2, "disagree": 0}, "on_each_pair's_order": {"agree": 0, "disagree": 0, "too_close_to_tell": 1}, "mean_difference": 1.35, "mean_absolute_difference_as_percent_of_the_mean_size": 4.8, "mean_absolute_difference_in_changes_between_members_as_percent_of_their_mean_size": null}, "ωB97M-V in C-PCM against ωB97M-V": {"on_each_member's_sign": {"agree": 2, "disagree": 0}, "on_each_pair's_order": {"agree": 0, "disagree": 0, "too_close_to_tell": 1}, "mean_difference": 2.9, "mean_absolute_difference_as_percent_of_the_mean_size": 10.3, "mean_absolute_difference_in_changes_between_members_as_percent_of_their_mean_size": null}}}]}